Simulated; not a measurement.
{"formula": "RbPb2PuCl8", "space_group": "Pmmm", "property": "effective masses", "method": {"name": "r²SCAN+rVV10 without spin–orbit coupling or phonons, as the bare bands' conductivity masses, averaged over each edge's carriers at 300 K", "program": "The DFT code and BoltzTraP2 26.3.1"}, "notes": ["A carrier's mass is the harmonic mean over directions.", "The distance to the next band is the least at one k-point, among the states within 0.1 eV of the edge.", "A density-of-states mass is that of one band with both spins which would hold as many carriers.", "The moments are held in their order, which a real crystal may have lost at 300 K. Another order, even of nearly the same energy, can halve or double a heavy mass.", "Values are capped at 50 mₑ. A heavier mass is only rough, and the interpolation's noise can make it far too light.", "In reality an actinide's 5f bands are much changed by spin–orbit coupling and by correlation, which are left out, so the figures for any edge that is made of them are only a rough guide.", "Coordinates of k are in the reciprocal axes of the conventional cell.", "The remaining notes are on the crystal's structure and ground state.", "A partly filled 5f shell has several states in r²SCAN, and a calculation can end in one that is up to 0.1 eV per atom above the lowest, with another gap and another ranking of the magnetic orders.", "r²SCAN puts the filled 5f levels of plutonium too high and the empty ones too low, so the real gap may be much wider than r²SCAN's, as it was by 1.5 to 2 eV in our tests of three dioxides.", "r²SCAN+rVV10 can choose the wrong magnetic order, or give one to a crystal that really has none."], "caution": "Some of these results are doubtful; see the notes after them.", "values": {"electron_mass_mₑ": "over 50", "electron_masses_by_direction_mₑ": {"along a": 38, "along b": "over 50", "along c": "over 50"}, "electron_density_of_states_mass_mₑ": 12, "effective_density_of_conduction_states_at_300_K_per_cm3": 1e+21, "conduction_bottom_at": "zone-boundary point k = (0.5, 0, 0)", "distance_to_the_next_conduction_band_of_its_spin_eV": 0.03, "distance_to_the_conduction_bottom_of_the_other_spin_eV": 1.25, "hole_mass_mₑ": 9.5, "hole_masses_by_direction_mₑ": {"along a": 3.3, "along b": "over 50", "along c": "over 50"}, "hole_density_of_states_mass_mₑ": 6.2, "effective_density_of_valence_states_at_300_K_per_cm3": 3.9e+20, "valence_top_at": "zone-boundary point k = (0, 0.5, 0)", "distance_to_the_next_valence_band_of_its_spin_eV": 0.28, "distance_to_the_valence_top_of_the_other_spin_eV": 1.67}, "structure": {"cell": {"a": 4.994, "b": 7.08, "c": 9.687}, "sites": [["Rb", "1a", 0, 0, 0], ["Pb", "2t", 0.5, 0.5, 0.2409], ["Pu", "1c", 0, 0, 0.5], ["Cl", "2o", 0.5, 0.2691, 0], ["Cl", "2p", 0.5, 0.2231, 0.5], ["Cl", "4u", 0, 0.2546, 0.2771]], "relaxed_in": "r²SCAN+rVV10", "starting_structure": "a calculated one from the Alexandria database"}, "ground_state": {"method": "r²SCAN+rVV10", "program": "dft", "energy_above_hull_meV_per_atom": 50, "magnetic_order": "ferromagnetic", "kind_of_order_is_decided_in_this_method": false}, "notes_on_the_results": {"notes": ["Electrons, whose edge lies at the zone-boundary point k = (0.5, 0, 0): 38.5 mₑ along a, 91 along b and 420 along c, with a harmonic mean of 76. Their density-of-states mass, that of one band with both spins which would hold as many carriers as all their valleys do, is 12.0 mₑ. At the edge's own wavevector, the next band of its spin lies 0.37 eV higher. Among the states within 0.1 eV of the edge, that vertical distance falls to about 0.03 eV. The other spin's edge lies about 1.25 eV higher.", "Holes, whose edge lies at the zone-boundary point k = (0, 0.5, 0): 3.27 mₑ along a, 110 along b and 2500 along c, with a harmonic mean of 9.49. Their density-of-states mass, that of one band with both spins which would hold as many carriers as all their valleys do, is 6.21 mₑ. At the edge's own wavevector, the next band of its spin lies 0.37 eV lower. Among the states within 0.1 eV of the edge, that vertical distance falls to about 0.28 eV. The other spin's edge lies about 1.67 eV lower.", "The gap of these bands, 0.91 eV, is well under HSE06's, 3.46, so their edges may be other states than the real ones, or have other shapes.", "The remaining notes are on the crystal's structure and ground state.", "The crystal's relaxation moved far from the starting structure.", "The crystal's relaxation began in space group P2/m with 12 atoms in the primitive cell, and ended within 0.03 Å of the higher symmetry of space group Pmmm.", "The ground state's moments on plutonium are the spins alone, without the orbital moments that spin–orbit coupling brings. The real moments on plutonium, and their order, may be quite different, or they may vanish.", "The magnetic order is undecided, since the lowest states are too close to rank with confidence."], "on_the_method": {"known_error": "We have no test on magnets or on bands as narrow as its electrons' and holes', whose masses depend strongly on the functional, and whose real carriers often hop as small polarons."}}, "run_times": {"this_property": ["r²SCAN+rVV10 single point with band energies, 4 runs (12 atoms, 120 k-points, spin-polarised): from 68 s (bands at 52 k-points) to 2.3 min (bands at 320 k-points) on 16 vCPUs (Intel Xeon), summing to 7.1 min.", "BoltzTraP2, band interpolation and Boltzmann transport (12 atoms, 5 bands, 146 irreducible k-points): 3 s on 4 vCPUs (Intel Xeon).", "Together these used 1.9 vCPU-hours."]}}